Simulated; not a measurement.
{"formula": "Cs4IrO4", "space_group": "I4/m", "property": "magnetic ground state among collinear orders", "method": {"name": "r²SCAN+rVV10", "program": "dft", "known_error": "On insulators without a U in our tests, it told rightly whether a magnet has a net moment or is an antiferromagnet in 124 of 135, missed measured ordered moments by 0.4 μB on average, and gave an order to 9 of 22 that really have none. Its competing phases and elements may have used any of our builds. Put on one zero, their energies agreed within 0.13 meV per atom in nine of ten, but about one magnetic run in fifty ended in another state."}, "notes": ["The moments are spins alone, and a site's is that within a sphere whose radius is about 0.4 of its atom's shortest bond. That holds only a third to three quarters of a 4d or 5d ion's spin.", "The values with spin–orbit coupling rest on a further run, with no atom moved and the spins started along c. All the others leave it out.", "Without a U, the gap in r²SCAN+rVV10 of a compound with moments on an open d shell can be several times too narrow.", "With spin–orbit coupling a gap in r²SCAN+rVV10 is usually too narrow, so it needn't be nearer the real one than the gap without.", "The magnetic orders were compared without spin–orbit coupling, which is strong on Ir, and can change which is lowest."], "caution": "Some of these results are doubtful; see the notes after them.", "values": {"magnetic_order": "antiferromagnetic", "kind_of_order_is_decided_in_this_method": true, "net_moment_μB_per_formula_unit": 0.0, "site_moments_μB": {"Ir": [1.17, -1.17], "O": [0.28, -0.28]}, "with_spin_orbit": {"sizes_of_spin_moments_μB": {"Ir": 1.11, "O": 0.27}}, "without_it_on_the_same_k_points": {"sizes_of_spin_moments_μB": {"Ir": 1.17, "O": 0.28}}, "list_of_orders": [{"order": "the ground state's order (spins opposed in all of the Ir–Ir pairs at 5.83 Å and half at 6.73 Å)", "energy_meV_per_magnetic_atom": -12.2}, {"order": "parallel spins", "energy_meV_per_magnetic_atom": 0}, {"order": "spins opposed in none of the Ir–Ir pairs at 5.83 Å and half at 6.73 Å", "energy_meV_per_magnetic_atom": 0.1}, {"order": "spins opposed in none of the Ir–Ir pairs at 5.83 Å and all at 6.73 Å", "energy_meV_per_magnetic_atom": 0.4}]}, "structure": {"cell": {"a": 8.577, "c": 5.827}, "sites": [["Cs", "8h", 0.2038, 0.402, 0], ["Ir", "2a", 0, 0, 0], ["O", "8h", 0.069, 0.7871, 0]], "relaxed_in": "r²SCAN+rVV10", "starting_structure": "a calculated one from the Alexandria database"}, "ground_state": {"method": "r²SCAN+rVV10", "program": "dft", "energy_above_hull_meV_per_atom": 9}, "notes_on_the_results": {"notes": ["By their coarse meshes of k-points, the list's energies can be several meV off.", "The crystal lies 9 meV per atom above another structure of this formula, one from the Materials Project in space group C2/m.", "Spins are opposed in all of the Ir–Ir pairs at 5.83 Å and in half at 6.73 Å. The spins form alternating (101) layers, 4.8 Å apart.", "This is the lowest state found from five collinear starts. The list's distances and energies, per Ir, are from rougher runs with fewer k-points, on the structure relaxed from parallel spins. With the full k-points, and relaxed only where that promised a gain, this state lies 12.2 meV per Ir below parallel spins. Relaxing this order promised next to no gain, so its structure is the one to which the parallel start relaxed. The list leaves out the state without moments, which lies at +671."]}}